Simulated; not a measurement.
{"formula": "Dy3BeCrS7", "space_group": "P6_3", "property": "lattice thermal conductivity", "of": {"temperature_K": 300}, "method": {"name": "the phonons' Boltzmann equation with three-phonon, four-phonon and isotope scattering but none by spins, and wave-like tunnelling between branches, on forces from r²SCAN", "program": "Our DFT code, phono3py 4.13 and FourPhonon 1.3, with our own scripts for the force constants", "known_error": "In our test of r²SCAN near 300 K on 44 crystals that are bonded in three dimensions, it lay typically 13% above single crystals' measured values and 50% above polycrystals', and one in ten was off by a factor of 2. None of those was a metal or a magnet, or held hydrogen."}, "notes": ["The crystal is taken as perfectly ordered, and any mixing of its elements on one kind of site, as in a solid solution, would usually lower the conductivity, and greatly if their masses differ widely.", "The conductivity is a mean over directions, for the perfect lattice as it is at 0 K, whether or not that survives to this temperature.", "The force constants were fitted to the forces in 58 randomly displaced supercells, with Born charges found by perturbation theory in our DFT code with PBEsol+U, on the crystal as relaxed in that, with a U of 2.8 eV on Cr.", "The forces are those of the antiferromagnetic state that was calculated, at 0 K. Heat that the spins carry is left out, and so is their scattering of phonons. That scattering would lower the lattice's part, above all where the spins are disordered. In our test at 300 K, MnF₂, MnO and MnTe, and NiO and Fe₂O₃ with a U, came out at 0.7 to 1.4 times their measured conductivities, but Cr₂O₃ at 3.4 times.", "The strongest bonds set the cubic forces' share, which says little of a loosely held atom.", "The carriers' medians are weighted by the heat that each mode carries, and that of the free path needn't be the product of the other two. These medians follow whichever modes still carry the heat, so more scattering can raise them.", "The carriers' speed along a direction is only its part that way, and the figures that name no direction are of the mean.", "Branches are counted from the lowest at each wavevector.", "The phonons' mesh has 225 wavevectors, and a listed mode's share of the heat is that of all its equivalent wavevectors together. The modes nearest Γ also stand for the longer waves that the mesh misses, so their shares, and those of the lowest frequencies, depend on the mesh.", "Tunnelling between branches is in the conductivity, and is left out of the shares of the heat and of the medians.", "The 4f levels of Dy, which scatter phonons and hold heat in a real crystal, are left out.", "The heat capacity and the diffusivity too are the vibrations' alone.", "Wavevectors q are in the reciprocal axes of the conventional cell.", "Our tests of these vibrations against measurement had no crystal with a partly filled 4f shell in the core.", "The remaining notes are on the crystal's structure and ground state.", "Dy is calculated as trivalent, with its 4f electrons held in the core, so their moment and levels are left out. Its PAW file is pslibrary's, regenerated with an added f projector that was set by agreement with VASP.", "r²SCAN can choose the wrong magnetic order, or give one to a crystal that really has none."], "caution": "The crystal's structure or ground state is in some doubt; see the notes after the results.", "values": {"conductivity_W_per_m_K": 2.1, "conductivity_by_axis_W_per_m_K": {"a": 1.5, "b": 1.5, "c": 3.3}, "isotopically_pure_conductivity_W_per_m_K": 2.1, "conductivity_in_100_nm_grains_W_per_m_K": 1.4, "conductivity_by_axis_within_one_100_nm_grain_W_per_m_K": {"a": 1.0, "b": 1.0, "c": 2.3}, "frequency_below_which_heat_is_carried_in_100_nm_grains_cm-1": {"50%": 45, "90%": 183}, "percent_of_heat_by_the_lowest_three_branches_in_100_nm_grains": 63, "lattice_thermal_diffusivity_mm2_per_s": 1.1, "isochoric_heat_capacity_MJ_per_m3_K": 1.85, "heat_carriers": {"median_free_path_nm": 44, "median_speed_km_per_s": 2.4, "median_lifetime_ps": 14, "percent_of_heat_capacity_that_carries_half_the_heat": 0.42}, "heat_carriers_along_the_best_direction": {"median_speed_km_per_s": 2.0, "median_lifetime_ps": 12, "percent_of_heat_capacity_that_carries_half_the_heat": 0.43}, "heat_carriers_along_the_worst_direction": {"median_speed_km_per_s": 1.7, "median_lifetime_ps": 15, "percent_of_heat_capacity_that_carries_half_the_heat": 0.22}, "frequency_below_which_heat_is_carried_cm-1": {"50%": 38, "90%": 156}, "percent_of_heat_by_frequency_cm-1": {"0 to 25": 16, "25 to 50": 53, "50 to 75": 11, "75 to 100": 4, "100 to 125": 3, "125 to 150": 3, "150 to 175": 3, "175 to 200": 2, "200 to 225": 1, "over 225": 5}, "percent_of_heat_by_branch": {"1": 26, "2": 24, "3": 25, "4": 2, "5": 2, "6": 1, "7 to 72": 21}, "modes_that_carry_the_most_heat": [{"branch": 3, "at": "q = (0, 0, 1/9)", "equivalent_wavevectors": 2, "frequency_cm-1": 30, "speed_km_per_s": 4.7, "lifetime_ps": 84, "percent_of_heat": 11.5}, {"branch": 1, "at": "q = (1/5, 0, 1/9)", "equivalent_wavevectors": 12, "frequency_cm-1": 26, "speed_km_per_s": 2.4, "lifetime_ps": 30, "percent_of_heat": 6.7}, {"branch": 3, "at": "q = (1/5, 0, 1/9)", "equivalent_wavevectors": 12, "frequency_cm-1": 45, "speed_km_per_s": 3.6, "lifetime_ps": 12, "percent_of_heat": 6.2}, {"branch": 1, "at": "q = (1/5, 0, 0)", "equivalent_wavevectors": 6, "frequency_cm-1": 22, "speed_km_per_s": 2.5, "lifetime_ps": 38, "percent_of_heat": 5.9}, {"branch": 2, "at": "q = (1/5, 0, 1/9)", "equivalent_wavevectors": 12, "frequency_cm-1": 28, "speed_km_per_s": 2.5, "lifetime_ps": 23, "percent_of_heat": 5.7}, {"branch": 2, "at": "q = (1/5, 0, 0)", "equivalent_wavevectors": 6, "frequency_cm-1": 23, "speed_km_per_s": 2.8, "lifetime_ps": 29, "percent_of_heat": 5.5}, {"branch": 3, "at": "q = (1/5, 0, 0)", "equivalent_wavevectors": 6, "frequency_cm-1": 35, "speed_km_per_s": 3.6, "lifetime_ps": 15, "percent_of_heat": 4.7}, {"branch": 1, "at": "q = (1/5, 0, 2/9)", "equivalent_wavevectors": 12, "frequency_cm-1": 38, "speed_km_per_s": 2.3, "lifetime_ps": 14, "percent_of_heat": 2.2}], "heat_capacity_weighted_anharmonic_linewidth_percent_of_frequency": 1.7, "cubic_forces_at_classical_thermal_displacements_percent_of_harmonic": 17, "four_phonon_percent_of_heat_carrying_phonons_scattering": 5, "tunnelling_percent_of_conductivity": 11}, "structure": {"cell": {"a": 9.552, "c": 6.016}, "sites": [["Dy", "6c", 0.1552, 0.3949, 0], ["Be", "2b", "1/3", "2/3", 0.4127], ["Cr", "2a", 0, 0, 0.3301], ["S", "2b", "1/3", "2/3", 0.7629], ["S", "6c", 0.096, 0.2275, 0.5863], ["S", "6c", 0.1005, 0.5785, 0.2788]], "relaxed_in": "r²SCAN", "starting_structure": "a calculated one from the Materials Project"}, "ground_state": {"method": "r²SCAN", "program": "our DFT code", "energy_above_hull_meV_per_atom": 43, "magnetic_order_without_4f_moments": "antiferromagnetic"}, "notes_on_the_results": {"notes": ["The conductivity would be 4% higher without four-phonon scattering, and unchanged in the relaxation-time approximation.", "Our own correction for the longest sound waves, which phono3py's mesh samples poorly, gives 17% of the conductivity.", "The grains' walls are taken to scatter every phonon. The conductivity in grains includes 0.22 W/(m K) of tunnelling, which was calculated again with the walls' scattering added to the modes' widths. The values by axis within one grain include tunnelling.", "Tunnelling isn't calculated again for the mean values without four-phonon scattering and with one isotope of each element, but is held at 0.22 W/(m K).", "By the fitted force constants, the lowest optical mode at Γ is 55 cm⁻¹, moving the atoms mostly perpendicular to c, with 89% of its kinetic energy on Dy and 11% on S; and the lowest mode of the waves that double the cell, at M, is 44 cm⁻¹, moving the atoms mostly perpendicular to c, with 77% of its kinetic energy on Dy and 18% on S. A mode can be low because its atoms are heavy, so these shares needn't show which atom is held most loosely.", "A separate calculation of its harmonic spectrum, by frozen waves, found no imaginary mode at its own wavevectors.", "The remaining notes are on the crystal's structure and ground state.", "Without a U, the gap in r²SCAN of a compound with moments on an open d shell can be several times too narrow."]}, "run_times": {"this_property": ["Drawing of randomly displaced supercells: 2 s on 4 vCPUs (Intel Xeon).", "Our DFT code, r²SCAN single point, 62 runs (spin-polarised): from 20 s (72 atoms, 3 k-points) to 2.5 min (120 atoms, 12 k-points) on 16 vCPUs (AMD EPYC), summing to 51 min.", "Our DFT code, PBEsol+U single point (24 atoms, 36 k-points, spin-polarised): 60 s on 4 vCPUs (AMD EPYC).", "Our DFT code, PBEsol+U single point (24 atoms, 112 k-points, spin-polarised): 37 s on 16 vCPUs (AMD EPYC).", "Our DFT code, PBEsol+U relaxation (24 atoms, 36 k-points, spin-polarised, 8 steps): 2.1 min on 16 vCPUs (AMD EPYC).", "Our DFT code, PBEsol+U single point with band energies, 3 runs (24 atoms, 112 k-points, spin-polarised): from 38 s (bands at 4 k-points) to 69 s (bands at 59 k-points) on 16 vCPUs (AMD EPYC), summing to 2.6 min.", "Our DFT code, PBEsol+U DFPT permittivity and Born charges with their ground state (24 atoms, 96 k-points, 288-point k-mesh for the field's response in a reduced basis, spin-polarised): 10 min on 32 vCPUs (AMD EPYC).", "phono3py and FourPhonon, phonon Boltzmann transport with three-phonon scattering and randomly sampled four-phonon processes, after a fit of force constants to given forces (24 atoms, 225 three-phonon q-points): 2.7 min on 16 vCPUs (AMD EPYC).", "Together these used 21 vCPU-hours."]}}